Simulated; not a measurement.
{"formula": "KCdSb", "space_group": "P4/nmm", "property": "point defect", "of": {"defect": "interstitial Cd"}, "method": {"name": "r²SCAN+rVV10 supercell at one k-point, searched from several starting structures in PBEsol, corrected for its size, and set against HSE06's band edges", "program": "VASP 6.6.1, with our DFT code for the band edges and the permittivity, and pydefect 0.10.1 for the correction", "known_error": "This sort of defect wasn't checked systematically, but donors' levels deeper than 0.1 eV were 0.4 eV from measured ones on average, and anion vacancies' 0.6 eV; formation energies were 0.5 eV off for Schottky and Frenkel pairs, nearly all in halides, and a like calculation of neutral oxygen vacancies was 0.8 eV off; those tests had no host whose gap r²SCAN closes."}, "notes": ["Charges from +2 to 0 were calculated, in a supercell of 48 atoms whose images lie 12.6 Å apart. There, at one mean-value k-point, away from Γ, VASP relaxed seven defect structures with PBEsol, and then, with r²SCAN+rVV10, the best at each charge that the defect held. A relaxation stops, often at its first step in the second functional, once it is predicted to gain under 4 meV more in the first or 8 meV in the second, and that gain is counted. One that runs out of steps may have up to 50 meV left. The size correction (after Kumagai and Oba) uses a static permittivity of 9.7 to 19.0 by axis, from our DFT code's perturbation theory with r²SCAN. That functional gives this crystal a direct gap of only 0.08 eV, so the permittivity is a rough one, from a coarse k-mesh that avoids the points of high symmetry.", "Each charge's spin was chosen at a k-point that splits degenerate levels, and in PBEsol unless another came close there, so a higher one may be the true one. Only its likeliest places were calculated, so a lower one may have been missed. Only the nearest neighbours are listed, so longer bonds may be left out.", "The remaining notes are on the crystal's structure and ground state.", "A real form can lie above another if it is made at high pressure or temperature. DFT can also misrank two forms, as r²SCAN puts rutile above anatase, and hcp Co above bcc."], "caution": "Some of these results are doubtful; see the notes after them.", "values": {"host_band_gap_eV": 0.37, "stable_charges": [1, 0], "further_charges_may_be_stable": true, "transition_levels": [{"charges": "+1/0", "above_valence_band_eV": 0.22, "below_conduction_band_eV": 0.15}], "formation_energy_with_fermi_level_at_valence_band_top_eV": {"+2": 1.92, "+1": 1.75, "0": 1.97}, "formation_energy_with_fermi_level_in_mid_gap_eV": 1.93, "growth_for_these_energies": {"favours_the_defect": "most", "chemical_potentials_from_elements_at_0_K_eV": {"Cd": 0.0}, "in_equilibrium_with": ["elemental Cd"]}, "opposite_growth": {"chemical_potentials_from_elements_at_0_K_eV": {"Cd": -0.41}, "in_equilibrium_with": ["solid KSb from the Materials Project"], "adds_to_formation_energy_eV": 0.41}, "unpaired_electrons": {"+1": 1, "0": 0}, "capture_of_a_carrier": {"charge_before": 0, "captures": "hole", "zero_phonon_line_eV": 0.22, "relaxation_energy_eV": 0.12, "mean_phonon_energy_meV": null, "huang_rhys_factor": null, "classical_barrier_to_nonradiative_capture_eV": null, "emission_peak_if_radiative_eV": null, "emission_width_at_300_K_eV": null}}, "structure": {"origin_choice": 2, "cell": {"a": 4.786, "c": 8.218}, "sites": [["K", "2c", 0.25, 0.25, 0.3431], ["Cd", "2a", 0.75, 0.25, 0], ["Sb", "2c", 0.25, 0.25, 0.7877]], "relaxed_in": "r²SCAN+rVV10", "starting_structure": "a calculated one from the Materials Project"}, "ground_state": {"method": "r²SCAN+rVV10", "program": "our DFT code", "energy_above_hull_meV_per_atom": 6, "magnetic_order": "none"}, "notes_on_the_results": {"notes": ["Aligned by the mean electrostatic potential, HSE06's valence-band top lies 0.12 eV below r²SCAN+rVV10's, and its conduction-band bottom 0.22 eV above r²SCAN+rVV10's, whose gap is 0.04 eV with the supercell's settings. Since its bands meet or nearly do, r²SCAN+rVV10's edges needn't be the same states as HSE06's, so whatever rests on them is rough. Spin–orbit coupling is left out, and may narrow that gap by up to a few tenths of an eV. Unless it is said below, a deep level stays put while those edges move, so its depth changes by that edge's shift.", "At a charge of +1, with one unpaired electron, it has 4 K at 3.09 Å and 4 Sb at 3.20 Å. At a charge of 0, it has 4 K at 3.05 Å and 4 Sb at 3.28 Å.", "At a charge of +2 it or the atoms near it can rearrange, but the best such structure that was found misses being stable by 0.18 eV where it comes nearest: it has 2 Sb at 2.71 Å, 1 Cd at 3.03 Å and 2 K at 3.08 Å, and 2 K atoms have moved 0.7 Å away from it.", "At a charge of 0 the defect can capture a hole from the valence-band top, which frees 0.22 eV. The atoms then move, by 3.0 amu^½ Å in mass-weighted distance, and give 0.12 eV to phonons, so the emission peaks at 0.10 eV. Of that relaxation, 0.05 eV is the correction for the cell's size, mostly for the ions' polarisation beyond it. The motion and its forces are only those within the cell. They relax too little within the cell for the phonons' energy to be told from noise, but by a classical estimate the band is 0.19 eV wide at half its height at 300 K. As it came, that energy is 14 meV, for a Huang–Rhys factor of 8.6, which is only for information. The two states' parabolas cross 0.02 eV up, which is the classical barrier to capture without light. Any error in HSE06's gap passes into these energies. With so little relaxation the barrier can't be told from noise either. By these energies so much of what the capture frees goes to phonons that it would hardly give light, so its peak and width are only for information. In our tests in GaN, this method's emission peaks were 0.15 to 0.9 eV too low.", "No run was made at a negative charge, since the search stops where PBEsol shows no level of the defect's own for more electrons, so such a state isn't ruled out.", "The remaining notes are on the crystal's structure and ground state.", "The crystal lies 6 meV per atom above another structure of this formula, one built by analogy with a form of NaCdSb, in space group Pnma.", "In r²SCAN+rVV10, a gap as narrow as this crystal's is often half the real one, or less."]}, "run_times": {"this_property": ["Our DFT code, r²SCAN single point, 2 runs (6 atoms): 9 s (75 k-points) and 17 s (486 k-points) on 4 vCPUs.", "Our DFT code, r²SCAN single point with band energies, 4 runs (6 atoms, 256 k-points): from 11 s (bands at 4 k-points) to 20 s (bands at 126 k-points) on 4 vCPUs (AMD EPYC), summing to 58 s.", "Our DFT code, HSE06 single point with band energies, 6 runs (6 atoms, 72 k-points): from 50 s (bands at 3 k-points) to 77 s (bands at 6 k-points) on 16 vCPUs (AMD EPYC), summing to 6.1 min.", "Our DFT code, r²SCAN single point with band energies (6 atoms, 108 k-points, bands at 4 k-points): 6 s on 4 vCPUs (AMD EPYC).", "Our DFT code, r²SCAN DFPT permittivity and Born charges with their ground state (6 atoms, 75 k-points): 4.0 min on 4 vCPUs (AMD EPYC).", "Our DFT code, r²SCAN DFPT Γ-point phonons with their ground state (6 atoms, 75 k-points): 8.1 min on 4 vCPUs (AMD EPYC).", "pydefect, finite-size charge corrections, 9 runs: 2 to 3 s each on 4 vCPUs, summing to 19 s.", "Its runs, timed or not, include those on the perfect crystal, and any on an element, but not those behind its hull of competing phases."]}}